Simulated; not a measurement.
{"formula": "HoCoO3", "space_group": "Pnma", "property": "relaxed structure and ground state", "method": {"name": "AM05", "program": "VASP 6.6.1", "in_general": "The crystal is relaxed with density functional theory in VASP, a plane-wave PAW code, using AM05, a GGA functional, with spin. DFT starts from a learned potential's guess (PET-MAD or PET-OMat) where that lies near the starting structure, and from the starting structure too where the guess goes far. A few collinear magnetic orders are tried wherever a moment survives, and the relaxation keeps the starting symmetry unless such an order lowers it. All this is at 0 K, for perfectly ordered crystals, without zero-point energy, spin–orbit coupling, a Hubbard U or long-range dispersion forces. VASP gives the energies, forces and stresses, and our own optimiser moves the atoms and the cell, with the stress corrected for the finite cutoff.", "caveats": ["Holding 4f in the core can leave false steps in formation energy against La and Lu, which keep it in the valence. We haven't measured them in AM05. A frozen 4f shell overstates the lanthanides' contraction. In our r²SCAN tests against measured cells, insulators' volumes were typically 2% too large with Pr or Nd and 1 to 2% too small with Dy to Tm, against 0.5% too large with Y, La or Lu.", "Our PAW files hold the 4f electrons of Ho in the core, as those of a trivalent ion, so its 4f moments and levels are left out unless a method treats that shell by name."]}, "notes": ["Ho is calculated as trivalent, with its 4f electrons held in the core, so their moment and levels are left out.", "Holding 4f in the core can leave false steps in formation energy against La and Lu, which keep it in the valence. We haven't measured them in AM05. A frozen 4f shell overstates the lanthanides' contraction. In our r²SCAN tests against measured cells, insulators' volumes were typically 2% too large with Pr or Nd and 1 to 2% too small with Dy to Tm, against 0.5% too large with Y, La or Lu."], "structure": {"cell": {"a": 5.434, "b": 7.274, "c": 5.041}, "sites": [["Ho", "4c", 0.0785, 0.25, 0.4762], ["Co", "4a", 0, 0, 0], ["O", "4c", 0.472, 0.25, 0.6033], ["O", "8d", 0.1973, 0.5507, 0.6891]], "relaxed_in": "AM05", "starting_structure": "a measured one from the Crystallography Open Database", "before_relaxation": {"space_group": "Pnma", "cell": {"a": 5.416, "b": 7.375, "c": 5.144}, "sites": [["Ho", "4c", 0.068, 0.25, 0.482], ["Co", "4a", 0, 0, 0], ["O", "4c", 0.4747, 0.25, 0.5957], ["O", "8d", 0.1999, 0.5485, 0.6952]]}}, "values": {"volume_Å3_per_atom": 9.96, "density_g_per_cm3": 9.06, "band_gap_eV": 0.28, "least_direct_gap_eV": 0.28, "magnetic_order_without_4f_moments": "none"}, "measured": ["Measured at an unlisted temperature: a = 5.416 Å, b = 7.375 Å and c = 5.144 Å (Alonso et al., Journal of Materials Chemistry 16, 1555, 2006; COD 7221402). The relaxed volume is 3.0% smaller. In the measured cell, the relaxed fractional coordinates put every atom within 0.07 Å of its measured place."], "notes_on_the_results": {"notes": ["Relaxed HoCoO₃: space group Pnma, 20 atoms in the primitive cell, 9.96 Å³ per atom, 9.06 g/cm³", "Neighbours: Ho has 8 O at 2.20 to 2.52 Å [1 more O at 2.98 Å]. Co has 6 O (2 at 1.90, 2 at 1.93 and 2 at 1.94 Å) [CoO₆ octahedron]. O1 has 2 Co at 1.90 Å (147° apart) and 2 Ho at 2.20 and 2.23 Å. O2 has 2 Co at 1.93 and 1.94 Å (146° apart) and 3 Ho (1 at 2.25, 1 at 2.38 and 1 at 2.52 Å). The shortest Ho–Co distance is 2.93 Å, Ho–Ho 3.55 Å and Co–Co 3.64 Å.", "Elemental O couldn't be calculated in AM05, so there is no formation energy.", "Magnetism: no moments. No lower state came from starting with parallel or opposed spins. Ho's 4f moment is left out, since its 4f electrons are held in the core.", "Band gap (AM05): 0.28 eV, direct, at Γ."]}, "run_times": {"this_calculation": ["VASP, AM05 single point, 11 runs: from 35 s (20 atoms, 54 k-points, light settings) to 2.1 h (40 atoms, 32 k-points, spin-polarised, light settings) on 32 vCPUs, summing to 2.9 h.", "The learned potential PET-OMat, finite-difference Hessian to precondition DFT's relaxation, 3 runs (20 atoms): 9 to 12 s each on 4 vCPUs (Intel Xeon), summing to 32 s.", "VASP, AM05 relaxation, 3 runs (20 atoms): from 3.9 min (72 k-points, 4 steps) to 52 min (96 k-points, spin-polarised, 9 steps) on 32 vCPUs (AMD EPYC), summing to 76 min.", "VASP, AM05 single point with band energies (20 atoms, 96 k-points, bands at 142 k-points): 5.7 min on 32 vCPUs (Intel Xeon).", "Together these used 137 vCPU-hours."]}}